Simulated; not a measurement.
{"formula": "K2ScUTe4", "space_group": "P2/m", "property": "orbital make-up of the electronic states", "method": {"name": "r²SCAN+rVV10, with Löwdin's projections of the states", "program": "our DFT code", "known_error": "In our tests on 61 crystals, our DFT code and VASP agreed within 0.05 eV on a centre and 1 point on a share nine times in ten, but another choice of orbitals often changes a share by 10 to 60% of itself, and typically moves a centre by 0.1 eV, or by 0.3 for an early metal's d and 0.7 for a metal's p."}, "notes": ["Our DFT code projects the states on free atoms' orbitals, made orthogonal by Löwdin's method, and our own script averages over energy, so counts and shares are approximate.", "A shell's centre is the mean energy of the middle 80% of its filled states, over all its element's atoms, and its marks are the means around their 10% and 90% points. Its count includes its share of the bonds, so a formally empty shell has one too.", "Energies are from the valence-band top, and states are counted down to −12 eV, or −17 for K 3p, Sc 3d, U 6d, Te 5s and Te 5p. A shell may have gaps between its marks, so its centre is a mean and needn't be a level. Weight in a distant band can pull a mark far out, and the centre too.", "In reality the 5f states of U are much changed by spin–orbit coupling and by correlation, which are left out, so their figures are only a rough guide.", "The shares of the highest filled and the lowest empty state are means over any states that are degenerate with them. Those within 0.3 eV can differ, since a flatter band nearby can outweigh that state.", "The rest of the states lies in shells that aren't named, such as most elements' outer s, or in no orbital, as between the atoms. Most metals' empty p shells aren't projected on, so their neighbours' counts and shares take in part of that weight.", "The d shells of Sc and U are wide enough to take in part of the neighbours' states, so their weight in the filled states can be too high.", "These states are calculated without spin–orbit coupling, which would split Te 5p.", "The remaining notes are on the crystal's structure and ground state.", "A partly filled 5f shell has several states in r²SCAN, and a calculation can end in one that is up to 0.1 eV per atom above the lowest, with another gap and another ranking of the magnetic orders.", "The ground state's moments on uranium are the spins alone, without the orbital moments that spin–orbit coupling brings. The real moments on uranium, and their order, may be quite different, or they may vanish.", "With spin–orbit coupling a gap in r²SCAN+rVV10 is usually too narrow, so it needn't be nearer the real one than the gap without.", "r²SCAN+rVV10 can choose the wrong magnetic order, or give one to a crystal that really has none."], "caution": "The crystal's structure or ground state is in some doubt; see the notes after the results.", "values": {"filled_shells": {"K 3p": {"electrons_per_atom": 6.0, "centre_eV": -15.08, "lower_mark_eV": -15.3, "upper_mark_eV": -14.9}, "Sc 3d": {"electrons_per_atom": 1.6, "centre_eV": -3.0, "lower_mark_eV": null, "upper_mark_eV": -2.0}, "U 6d": {"electrons_per_atom": 2.1, "centre_eV": null, "lower_mark_eV": null, "upper_mark_eV": -2.3}, "U 5f": {"electrons_per_atom": 3.2, "centre_eV": -0.3, "lower_mark_eV": -1.7, "upper_mark_eV": -0.1}, "Te 5s": {"electrons_per_atom": 1.7, "centre_eV": -11.36, "lower_mark_eV": -11.8, "upper_mark_eV": -10.9}, "Te 5p": {"electrons_per_atom": 4.8, "centre_eV": -2.96, "lower_mark_eV": -4.2, "upper_mark_eV": -2.0}}, "shares_within_0.3_eV_of_the_valence_band_top_percent": {"U 5f": 93, "Te 5p": 3, "Sc 3d": 2, "U 6d": 1, "the rest": 1}, "shares_within_0.3_eV_of_the_conduction_band_bottom_percent": {"Sc 3d": 60, "U 6d": 20, "Te 5p": 6, "U 5f": 3, "the rest": 10}, "shares_of_the_highest_filled_state_percent": {"U 5f": 93, "Te 5p": 6, "Sc 3d": 1}, "shares_of_the_lowest_empty_state_percent": {"Sc 3d": 53, "U 6d": 28, "Te 5p": 5, "the rest": 13}}, "structure": {"cell": {"a": 7.707, "b": 4.432, "c": 8.486, "beta": 107.44}, "sites": [["K", "1a", 0, 0, 0], ["K", "1e", 0.5, 0.5, 0], ["Sc", "1f", 0, 0.5, 0.5], ["U", "1g", 0.5, 0, 0.5], ["Te", "2m", 0.2195, 0, 0.7044], ["Te", "2n", 0.2455, 0.5, 0.2868]], "relaxed_in": "r²SCAN+rVV10", "starting_structure": "a calculated one from the Alexandria database"}, "ground_state": {"method": "r²SCAN+rVV10", "program": "our DFT code", "energy_above_hull_meV_per_atom": 17, "magnetic_order": "antiferromagnetic"}, "notes_on_the_results": {"notes": ["Part of U 6d lies far down, among the s bands, which pull its lower mark down to −11.4 eV, and can pull its centre too, which comes out at −4.12 eV, so neither is given as a value.", "Part of Sc 3d lies far down, among the s bands, which pull its lower mark down to −6.9 eV, so that isn't given as a value.", "The highest energy at which K 3p holds most of the states is −14.84 eV, and the next band begins 2.65 eV above that.", "The remaining notes are on the crystal's structure and ground state.", "In r²SCAN+rVV10, a gap as narrow as this crystal's is often half the real one, or less."]}, "run_times": {"this_property": ["Our DFT code, r²SCAN+rVV10 single point with density of states (16 atoms, 63 k-points, 390-point k-mesh for the density of states, spin-polarised): 5.8 min on 16 vCPUs (Intel Xeon)."]}}